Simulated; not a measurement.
{"formula": "Rb3Ta2AsS11", "space_group": "Cc", "property": "relaxed structure and ground state", "method": {"name": "r²SCAN+D3", "program": "dft", "in_general": "The crystal is relaxed with density functional theory in a plane-wave PAW code, using r²SCAN+D3, with spin. That is r²SCAN, a meta-GGA functional, with the D3(BJ) correction for dispersion forces. DFT starts from a learned potential's guess (PET-MAD or PET-OMat) where that lies near the starting structure, and from the starting structure too where the guess goes far. A few collinear magnetic orders are tried wherever a moment survives, and the relaxation keeps the starting symmetry unless such an order lowers it. All this is at 0 K, for perfectly ordered crystals, without zero-point energy, spin–orbit coupling or a Hubbard U. D3 adds an attraction between pairs of atoms, whose strength goes by their elements and their numbers of neighbours. It is used with Becke–Johnson damping and without its three-body term. D4 has one, but its pair terms differ too, since they depend on charges and have other fitted numbers. In the binding between layers, chains or molecules, that difference outweighed the triples in about half of 38 crystals that we compared. For some elements the pairs' strength can change abruptly with the number of neighbours, which put steps of up to 75 meV per atom in the energies of their measured crystals as we scaled the cells. Such steps turned up with Cr, Mn, Fe, Co, Ni, Ge, Mo, Tc, Ru, Pd, In, Sn, W, Re, Tl and Pb, though seldom with some of them."}, "values": {"volume_Å3_per_atom": 25.87, "density_g_per_cm3": 3.95, "formation_energy_eV_per_atom": -1.002, "band_gap_eV": 2.13, "least_direct_gap_eV": 2.2, "magnetic_order": "none"}, "structure": {"cell": {"a": 14.497, "b": 12.803, "c": 9.606, "beta": 99.42}, "sites": [["Rb", "4a", 0, 0.0654, 0], ["Rb", "4a", 0.1176, 0.4187, 0.7571], ["Rb", "4a", 0.2477, 0.0783, 0.6699], ["Ta", "4a", 0.1996, 0.2304, 0.2773], ["Ta", "4a", 0.3853, 0.2926, 0.0912], ["As", "4a", 0.4654, 0.1562, 0.8302], ["S", "4a", 0.0317, 0.1672, 0.6812], ["S", "4a", 0.096, 0.3045, 0.0739], ["S", "4a", 0.1176, 0.3427, 0.4288], ["S", "4a", 0.1329, 0.0828, 0.3307], ["S", "4a", 0.202, 0.2084, 0.022], ["S", "4a", 0.2989, 0.4561, 0.0355], ["S", "4a", 0.3052, 0.4057, 0.2409], ["S", "4a", 0.3316, 0.2512, 0.4728], ["S", "4a", 0.3656, 0.1677, 0.3028], ["S", "4a", 0.3999, 0.3142, 0.8383], ["S", "4a", 0.4016, 0.1032, 0.0204]], "relaxed_in": "r²SCAN+D3", "starting_structure": "a measured one from the Crystallography Open Database", "before_relaxation": {"space_group": "Cc", "cell": {"a": 14.44, "b": 12.801, "c": 9.569, "beta": 99.29}, "sites": [["Rb", "4a", 0, 0.0663, 0], ["Rb", "4a", 0.1193, 0.4194, 0.7569], ["Rb", "4a", 0.2507, 0.0773, 0.6703], ["Ta", "4a", 0.2014, 0.2295, 0.277], ["Ta", "4a", 0.3872, 0.2915, 0.0916], ["As", "4a", 0.4683, 0.1561, 0.8298], ["S", "4a", 0.0332, 0.1669, 0.6801], ["S", "4a", 0.0978, 0.3037, 0.073], ["S", "4a", 0.1197, 0.3425, 0.4296], ["S", "4a", 0.1335, 0.0831, 0.33], ["S", "4a", 0.2045, 0.2077, 0.0213], ["S", "4a", 0.3, 0.4543, 0.0349], ["S", "4a", 0.306, 0.4042, 0.241], ["S", "4a", 0.3334, 0.2501, 0.4741], ["S", "4a", 0.3675, 0.1667, 0.303], ["S", "4a", 0.4019, 0.3134, 0.838], ["S", "4a", 0.4046, 0.1026, 0.0206]]}}, "measured": ["Measured at 100 K: a = 14.440 Å, b = 12.801 Å, c = 9.569 Å and β = 99.29° (Bera et al., Journal of the American Chemical Society, 2008; COD 4101694). The relaxed volume is 0.8% larger. In the measured cell, the relaxed fractional coordinates put every atom within 0.03 Å of its measured place."], "notes_on_the_results": {"notes": ["Relaxed Rb₃Ta₂AsS₁₁: space group Cc, 34 atoms in the primitive cell, 25.87 Å³ per atom, 3.95 g/cm³", "Neighbours: Rb1 has 11 S at 3.30 to 4.07 Å and 1 Ta at 4.03 Å [1 more S at 4.23 Å]. Rb2 has 11 S at 3.30 to 3.98 Å and 1 As at 3.89 Å [1 more S at 4.25 Å]. Rb3 has 10 S at 3.20 to 3.95 Å and 1 As at 3.43 Å [2 more S at 4.32 to 4.35 Å]. Ta1 has 7 S at 2.22 to 2.77 Å [distorted TaS₇ pentagonal bipyramid]. Ta2 has 7 S at 2.22 to 2.84 Å [distorted TaS₇ pentagonal bipyramid]. As has 3 S (1 at 2.24, 1 at 2.25 and 1 at 2.28 Å) and 2 Rb at 3.43 and 3.89 Å. S1 and S4 have 1 Ta at 2.22 Å and 4 Rb at 3.20 to 3.49 Å. S2 has 1 S at 2.09 Å, 1 Ta at 2.45 Å (S–S–Ta 65°) and 3 Rb (1 at 3.39, 1 at 3.44 and 1 at 3.95 Å). S3 has 1 As at 2.25 Å, 1 Ta at 2.48 Å (As–S–Ta 107°) and 2 Rb at 3.30 and 3.47 Å. S5 has 1 S at 2.09 Å, 2 Ta at 2.47 and 2.84 Å and 4 Rb at 3.43 to 3.95 Å. S6 and S8 have 1 S at 2.06 to 2.08 Å, 1 Ta at 2.45 to 2.47 Å (S–S–Ta 65 to 66°) and 2 Rb at 3.27 to 3.46 Å. S7 has 1 S at 2.06 Å, 2 Ta at 2.46 and 2.77 Å and 2 Rb at 3.47 and 3.55 Å. S9 has 1 S at 2.08 Å, 2 Ta at 2.51 and 2.64 Å and 2 Rb at 3.71 and 3.91 Å. S10 and S11 have 1 As at 2.24 to 2.28 Å, 1 Ta at 2.49 to 2.54 Å (As–S–Ta 90 to 92°) and 3 Rb at 3.57 to 4.07 Å. The shortest Ta–Ta distance is 3.56 Å.", "Formation energy: −1.002 eV per atom, from bcc Rb (space group Im-3m), bcc Ta (space group Im-3m), grey As (space group R-3m) and orthorhombic S₈ (space group Fddd).", "Magnetism: no moments survive from a start with parallel spins.", "Band gap (r²SCAN+D3): 2.13 eV, indirect, from Γ to a point near k = (0.85, 0, −0.58). The least direct gap is 2.20 eV, at a point near k = (0.71, 0.02, 0.39). Here k is in the reciprocal axes of the conventional cell."]}, "run_times": {"this_calculation": ["The learned potential PET-MAD, first guess at the structure, which DFT may not use (34 atoms): 19 s on 4 vCPUs (AMD EPYC).", "r²SCAN+D3 single point, 2 runs (34 atoms): 13 s (12 k-points, spin-polarised) and 19 s (48 k-points) on 16 vCPUs (AMD EPYC).", "r²SCAN+D3 relaxation (34 atoms, 12 k-points, 7 steps): 16 s on 16 vCPUs (AMD EPYC).", "r²SCAN+D3 single point with band energies, 3 runs (34 atoms, 12 k-points): from 32 s (bands at 44 k-points) to 39 s (bands at 59 k-points) on 16 vCPUs (AMD EPYC), summing to 1.8 min.", "s-dftd3, D3 dispersion energies at several volumes (34 atoms): 1 s on 4 vCPUs (Intel Xeon).", "Together these used 43 vCPU-minutes."]}}